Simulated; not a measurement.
{"formula": "CaAu2GaGe", "space_group": "P4/nmm", "property": "optical response and colour of a metal", "method": {"name": "r²SCAN", "program": "dft", "known_error": "In our tests on 21 metals, its reflectance near 633 nm missed the measured one by 4 percentage points in the median, but by 19 to 28 in copper, TiN and AuAl₂, and in an earlier test by 38 in VN."}, "notes": ["The spectrum is that of independent particles, without local fields or spin–orbit coupling. The free electrons' damping isn't calculated, but taken as 0.1 eV. The transitions between bands are smeared by 0.1 eV, and their lifetimes, which would smooth peaks and dips, are left out.", "A reflectance is a flat surface's at normal incidence, and the colour is that of its mirror reflection in daylight. They and ε are means over polarisations. The film is free-standing and has that mean ε, and the sunlight is AM1.5G. The sphere is far smaller than the wavelength, and a value for a range is a mean over photon energy.", "r²SCAN puts the filled d bands of Au too high, so any transitions from them begin too low, in a true metal by some tenths of an eV.", "The lowest plasmon is taken as the first energy at which ε₁ rises through zero with an ε₂ under 2, or under 5 if that zero is sharp. The strongest peak of energy loss can lie far higher. Over 8 eV ε₁ often grazes zero, so the plasmon can be many eV wide, and another zero could have counted. Its energy hasn't been tested against measurement."], "structure": {"origin_choice": 2, "cell": {"a": 4.331, "c": 10.802}, "sites": [["Ca", "2c", 0.25, 0.25, 0.2432], ["Au", "2a", 0.75, 0.25, 0], ["Au", "2c", 0.25, 0.25, 0.6327], ["Ga", "2b", 0.75, 0.25, 0.5], ["Ge", "2c", 0.25, 0.25, 0.8635]], "relaxed_in": "r²SCAN", "starting_structure": "a calculated one from the Open Quantum Materials Database"}, "values": {"unscreened_plasma_energy_of_free_electrons_eV": 5.72, "polarisation_of_plasmon_and_onset": "none, as they are those of the mean ε", "lowest_plasmon_eV": 12.86, "interband_onset_eV": null, "reflectance_percent": {"450 nm": 47, "550 nm": 56, "633 nm": 55, "650 nm": 54}, "permittivity_at_633_nm": {"ε1": -3.8, "ε2": 14}, "interband_ε2": {"0.5 eV": 51, "0.75 eV": 42, "1 eV": 23, "1.25 eV": 17, "1.5 eV": 13, "2 eV": 14, "3 eV": 9.5, "5 eV": 6.5}, "plasmonic_quality_−ε1/ε2_at_633_nm": 0.27, "colour_CIELAB": {"L*": 79, "a*": -3, "b*": 8, "C*": 8}, "sunlight_absorbed_by_an_opaque_piece_percent": 35, "daylight_through_a_10_nm_film_percent": 33, "width_of_hyperbolic_range_eV": 0.0, "absorption_of_a_small_sphere_in_water_um2_per_um3": {"400 to 700 nm": 23, "700 to 1350 nm": 6.1}, "mean_interband_ε2_from_800_to_2500_nm": 28}, "ground_state": {"method": "r²SCAN", "program": "dft", "energy_above_hull_meV_per_atom": 20, "magnetic_order": "none"}, "notes_on_the_results": {"notes": ["With the transitions between bands, the lowest plasmon lies at 12.86 eV, where the mean ε₁ rises through zero and ε₂, with the free electrons' part, is 1.2.", "The mean ε₂ of the transitions between bands is already over 1 at 0.3 eV, the lowest energy that is looked at, so no onset is given. A clear window, in which it stays under 1 just above the plasmon, is looked for only where the plasmon lies under 5 eV.", "At 633 nm, by axis, ε is −1.0 + 14i across c and −9.3 + 14i along c. Depending on the polarisation, it reflects 50% across c and 64% along c, a contrast of 15 points by the unrounded values.", "The absorption of a small sphere of it in water has no strong, clear peak between 0.5 and 5 eV, but rises to 70 μm² per μm³ by 5 eV. The sphere's plasmon needs ε₁ near −3.5 and a small ε₂.", "From 3.40 eV to 3.69 eV, ε₁ is negative for one polarisation and positive for another. But to count as hyperbolic it has to be larger in size than ε₂ in both, and no such range is 0.05 eV wide. Within that stretch it comes nearest at 3.56 eV, where ε is −2.1 + 9.7i across c and 0.22 + 8.2i along c."]}, "run_times": {"this_property": ["r²SCAN single point with independent-particle optics (10 atoms, 294 k-points, 147-point k-mesh for the optics, 147 bands, k·p interpolation between the k-points): 73 s on 4 vCPUs (AMD EPYC)."]}}